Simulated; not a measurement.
{"formula": "NaSc(SeO3)2", "space_group": "Pnma", "property": "relaxed structure and ground state", "method": {"name": "BLYP", "program": "dft", "in_general": "The crystal is relaxed with density functional theory in a plane-wave PAW code, using BLYP, a GGA functional, with spin. DFT starts from a learned potential's guess (PET-MAD or PET-OMat) where that lies near the starting structure, and from the starting structure too where the guess goes far. A few collinear magnetic orders are tried wherever a moment survives, and the relaxation keeps the starting symmetry unless such an order lowers it. All this is at 0 K, for perfectly ordered crystals, without zero-point energy, spin–orbit coupling, a Hubbard U or long-range dispersion forces."}, "values": {"volume_Å3_per_atom": 15.68, "density_g_per_cm3": 3.41, "formation_energy_eV_per_atom": -1.749, "band_gap_eV": 3.87, "least_direct_gap_eV": 3.87, "magnetic_order": "none"}, "structure": {"cell": {"a": 13.282, "b": 5.613, "c": 8.412}, "sites": [["Na", "4c", 0.0991, 0.25, 0.0173], ["Sc", "4c", 0.3941, 0.25, 0.1988], ["Se", "4c", 0.2105, 0.25, 0.5002], ["Se", "4c", 0.4343, 0.25, 0.7817], ["O", "4c", 0.3342, 0.25, 0.4349], ["O", "4c", 0.4678, 0.25, 0.9791], ["O", "8d", -0.0031, 0.5126, 0.2031], ["O", "8d", 0.2145, 0.0072, 0.6277]], "relaxed_in": "BLYP", "starting_structure": "a measured one from the Crystallography Open Database", "before_relaxation": {"space_group": "Pnma", "cell": {"a": 12.807, "b": 5.465, "c": 8.141}, "sites": [["Na", "4c", 0.1139, 0.25, 0.0119], ["Sc", "4c", 0.4001, 0.25, 0.1999], ["Se", "4c", 0.2076, 0.25, 0.4948], ["Se", "4c", 0.4312, 0.25, 0.7818], ["O", "4c", 0.3338, 0.25, 0.4359], ["O", "4c", 0.4751, 0.25, 0.9762], ["O", "8d", 0.0029, 0.5123, 0.1993], ["O", "8d", 0.2102, 0.0089, 0.6233]]}}, "measured": ["Measured at 298 K: a = 12.807 Å, b = 5.465 Å and c = 8.141 Å (Song and Ok, Inorganic Chemistry, 2015; COD 4342919). The relaxed volume is 10.1% larger. In the measured cell, the relaxed fractional coordinates put every atom within 0.20 Å of its measured place."], "notes_on_the_results": {"notes": ["Relaxed NaSc(SeO₃)₂: space group Pnma, 40 atoms in the primitive cell, 15.68 Å³ per atom, 3.41 g/cm³", "Neighbours: Na has 8 O (4 at 2.54 to 2.61 and 4 at 3.01 to 3.02 Å) [1 more O at 3.54 Å]. Sc has 6 O at 2.09 to 2.17 Å [ScO₆ octahedron, angles 83 to 94°]. Se1 and Se2 have 3 O at 1.72 to 1.75 Å [SeO₃ trigonal pyramid]. O1 has 1 Se at 1.73 Å, 1 Sc at 2.14 Å (Se–O–Sc 130°) and 2 Na at 3.02 Å. O2 has 1 Se at 1.72 Å and 1 Sc at 2.09 Å (Se–O–Sc 137°). O3 has 1 Se at 1.75 Å, 1 Sc at 2.17 Å (Se–O–Sc 135°) and 2 Na at 2.54 and 2.61 Å. O4 has 1 Se at 1.73 Å, 1 Sc at 2.13 Å (Se–O–Sc 133°) and 1 Na at 3.01 Å. The shortest Na–Se distance is 3.33 Å, Na–Sc 3.62 Å and Na–Na 3.86 Å.", "Formation energy: −1.749 eV per atom, from bcc Na (space group Im-3m), hcp Sc (space group P6_3/mmc), trigonal Se (space group P3_121) and O₂ molecules.", "Magnetism: no moments survive from a start with parallel spins.", "Band gap (BLYP): 3.87 eV, direct, at Γ."]}, "run_times": {"this_calculation": ["The learned potential PET-MAD, first guess at the structure, which DFT may not use (40 atoms): 17 s on 4 vCPUs (AMD EPYC).", "BLYP single point (40 atoms, 24 k-points, spin-polarised): 32 s on 4 vCPUs (AMD EPYC).", "BLYP single point (40 atoms, 60 k-points): 11 s on 16 vCPUs (AMD EPYC).", "BLYP relaxation (40 atoms, 24 k-points, 8 steps): 45 s on 16 vCPUs (AMD EPYC).", "BLYP single point with band energies, 2 runs (40 atoms, 16 k-points): 8 s (bands at 16 k-points) and 18 s (bands at 42 k-points) on 16 vCPUs (AMD EPYC).", "BLYP single point with band energies (40 atoms, 16 k-points, bands at 6 k-points): 28 s on 4 vCPUs (AMD EPYC).", "Together these used 27 vCPU-minutes."]}}